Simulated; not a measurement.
{"formula": "Mg2Pd3Ga", "space_group": "Cmmm", "property": "plasma frequency and Fermi velocity", "method": {"name": "r²SCAN", "program": "The DFT code and BoltzTraP2 26.3.1", "known_error": "In our tests on 28 metals, its plasma frequencies missed the measured ones by 13% in the median and were mostly too high, most of all in the magnets Fe and FeSn, at 1.7 and 2.6 times the measured."}, "notes": ["BoltzTraP2 interpolated the bands from 3381 irreducible k-points. The sums over the Fermi surface are at 300 K, without spin–orbit coupling. The plasma frequency is Drude's, unscreened. All electrons are taken to have one mean free path λ, which isn't calculated. Correlations that make electrons heavier are left out."], "values": {"plasma_frequency_eV": 6.76, "rms_fermi_velocity_1e5_m_per_s": 8.48, "resistivity_times_mean_free_path_1e-16_ohm_m2": 9.48, "lowest_plasma_frequency_eV": 6.53, "highest_plasma_frequency_eV": 6.92, "resistivity_times_mean_free_path_along_best_axis_1e-16_ohm_m2": 8.97, "resistivity_times_mean_free_path_along_worst_axis_1e-16_ohm_m2": 9.97}, "structure": {"cell": {"a": 4.42, "b": 13.273, "c": 6.239}, "sites": [["Mg", "2a", 0, 0, 0], ["Mg", "2d", 0, 0, 0.5], ["Mg", "4i", 0, 0.3339, 0], ["Pd", "4l", 0, 0.5, 0.2564], ["Pd", "8n", 0, 0.1721, 0.2661], ["Ga", "4j", 0, 0.3392, 0.5]], "relaxed_in": "r²SCAN", "starting_structure": "a calculated one from the Alexandria database"}, "ground_state": {"method": "r²SCAN", "program": "dft", "energy_above_hull_meV_per_atom": 6, "magnetic_order": "none"}, "notes_on_the_results": {"notes": ["The plasma frequency is 6.92 eV along a, 6.82 along b and 6.53 along c, with a root mean square of 6.76. On their own k-mesh, these sums have 0.37 states per eV and atom at the Fermi level.", "The resistivity times λ is 8.97 × 10⁻¹⁶ Ω m² along a, 9.54 along b and 9.97 along c, with a harmonic mean of 9.48.", "The remaining notes are on the crystal's structure and ground state.", "The crystal lies 6 meV per atom above another structure of this formula, one built by analogy with a form of Mg₂Pd₃Cu, in space group P-3m1."]}, "run_times": {"this_property": ["r²SCAN single point with band energies, 13 runs (12 atoms, 270 k-points): from 13 s (bands at 192 k-points) to 28 s (bands at 845 k-points) on 16 vCPUs, summing to 4.4 min.", "BoltzTraP2, band interpolation and Boltzmann transport, 4 runs (12 atoms, 7 bands): from 9 s (83 irreducible k-points) to 17 s (478 irreducible k-points) on 4 vCPUs (AMD EPYC), summing to 52 s.", "BoltzTraP2, band interpolation and Boltzmann transport (12 atoms, 7 bands, 3,381 irreducible k-points): 59 s on 32 vCPUs (AMD EPYC).", "Together these used 1.7 vCPU-hours."]}}